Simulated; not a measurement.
{"formula": "C11H17Cl3O4", "space_group": "P2_1", "property": "effective masses", "method": {"name": "r²SCAN+rVV10 without spin–orbit coupling or phonons, as the bare bands' conductivity masses, averaged over each edge's carriers at 300 K", "program": "The DFT code and BoltzTraP2 26.3.1"}, "notes": ["A carrier's mass is the harmonic mean over directions.", "The distance to the next band is the least at one k-point, among the states within 0.1 eV of the edge.", "A density-of-states mass gives the effective density of states at 300 K, and can lie under the conductivity mass where a band isn't parabolic.", "Values are capped at 50 mₑ. A heavier mass is only rough, and the interpolation's noise can make it far too light.", "Coordinates of k are in the reciprocal axes of the conventional cell.", "The remaining notes are on the crystal's structure and ground state.", "In a crystal of molecules, the gap in r²SCAN+rVV10 was typically 35 to 45% narrower than by G₀W₀ in our tests."], "caution": "Some of these results are doubtful; see the notes after them.", "values": {"electron_mass_mₑ": 6.4, "electron_masses_by_direction_mₑ": {"along b": 2.2, "at 20° from [10−1]": "over 50", "at 14° from [101]": "over 50"}, "electron_density_of_states_mass_mₑ": 10, "effective_density_of_conduction_states_at_300_K_per_cm3": 8.5e+20, "conduction_bottom_at": "near k = (0.07, 0.34, 0.46)", "distance_to_the_next_conduction_band_eV": 0.0, "hole_mass_mₑ": 13, "hole_masses_by_direction_mₑ": {"along b": 4.6, "at 3° from the normal to the ab plane": "over 50", "at 3° from a": "over 50"}, "hole_density_of_states_mass_mₑ": 9.8, "effective_density_of_valence_states_at_300_K_per_cm3": 7.6e+20, "valence_top_at": "zone-boundary point k = (0, 0, 0.5)", "distance_to_the_next_valence_band_eV": 0.0}, "structure": {"cell": {"a": 10.04, "b": 6.044, "c": 11.103, "beta": 93.81}, "sites": [["C", "2a", 0.014, 0.0193, 0.2847], ["C", "2a", 0.1187, 0.7149, 0.1589], ["C", "2a", 0.1387, 0.8355, 0.0429], ["C", "2a", 0.1322, 0.8686, 0.27], ["C", "2a", 0.1596, 0.7044, 0.374], ["C", "2a", 0.212, 0.5142, 0.1899], ["C", "2a", 0.263, 0.52, 0.9775], ["C", "2a", 0.2597, 0.5468, 0.3233], ["C", "2a", 0.2889, 0.1849, 0.6187], ["C", "2a", 0.3247, 0.5, 0.1049], ["C", "2a", 0.4059, 0.2878, 0.1203], ["H", "2a", 0.0072, 0.6181, 0.7964], ["H", "2a", -0.0019, 0.6181, 0.5419], ["H", "2a", 0.0153, 0.656, 0.1479], ["H", "2a", 0.0745, 0.4204, 0.7006], ["H", "2a", 0.0412, 0.4351, 0.381], ["H", "2a", 0.1538, 0.3617, 0.178], ["H", "2a", 0.1848, 0.3957, 0.9598], ["H", "2a", 0.2216, 0.9721, 0.2656], ["H", "2a", 0.1931, 0.1912, 0.5671], ["H", "2a", 0.1988, 0.7865, 0.4565], ["H", "2a", 0.2698, 0.392, 0.3736], ["H", "2a", 0.3362, 0.504, 0.9098], ["H", "2a", 0.3443, 0.1445, 0.0937], ["H", "2a", 0.3574, 0.6276, 0.3297], ["H", "2a", 0.3917, 0.6426, 0.1219], ["H", "2a", 0.4438, 0.2662, 0.2141], ["H", "2a", 0.4916, 0.2915, 0.0646], ["O", "2a", 0.0421, 0.1675, 0.3836], ["O", "2a", 0.0381, 0.5952, 0.4007], ["O", "2a", 0.0959, 0.0209, 0.0226], ["O", "2a", 0.2059, 0.7379, 0.9569], ["Cl", "2a", 0.2682, 0.0357, 0.7525], ["Cl", "2a", 0.3402, 0.4621, 0.6505], ["Cl", "2a", 0.4049, 0.0532, 0.5287]], "relaxed_in": "r²SCAN+rVV10", "starting_structure": "a measured one from the Crystallography Open Database"}, "ground_state": {"method": "r²SCAN+rVV10", "program": "dft", "energy_above_hull_meV_per_atom": 195, "magnetic_order": "none"}, "notes_on_the_results": {"notes": ["Electrons, whose edge lies at a point near k = (0.07, 0.34, 0.46): 2.21 mₑ along b, 110 at 20° from [10−1] and 140 at 14° from [101], with a harmonic mean of 6.39. Their density-of-states mass, with all bands and valleys, is 10.5 mₑ. At the edge's own wavevector, the next band lies 0.19 eV higher. Among the states within 0.1 eV of the edge, that vertical distance falls to zero.", "Holes, whose edge lies at the zone-boundary point k = (0, 0, 0.5): 4.59 mₑ along b, 100 at 3° from the normal to the ab plane and 430 at 3° from a, with a harmonic mean of 13.0. Their density-of-states mass, with all bands and valleys, is 9.76 mₑ. At the edge's own wavevector, the next band lies 0.09 eV lower. Among the states within 0.1 eV of the edge, that vertical distance falls to zero.", "HSE06 puts the valence top at zone-boundary point k = (0.5, 0, −0.5), so the holes' masses may differ from these.", "The remaining notes are on the crystal's structure and ground state.", "Its volume ends 6% smaller than in the measured structure from which it began. The calculation leaves out thermal and zero-point expansion."], "on_the_method": {"known_error": "We have no test on crystals of molecules or on bands as narrow as its electrons' and holes', whose masses depend strongly on the functional, and whose real carriers often hop as small polarons."}}, "run_times": {"this_property": ["r²SCAN+rVV10 single point with band energies, 7 runs (70 atoms, 16 k-points): from 18 s (bands at 2 k-points) to 4.8 min (bands at 320 k-points) on 16 vCPUs (Intel Xeon), summing to 16 min.", "BoltzTraP2, band interpolation and Boltzmann transport (70 atoms, 6 bands, 679 irreducible k-points): 12 s on 4 vCPUs (AMD EPYC).", "Together these used 4.3 vCPU-hours."]}}